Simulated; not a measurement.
{"formula": "CaY3Si8", "space_group": "P-4m2", "property": "optical response and colour of a metal", "method": {"name": "r²SCAN", "program": "dft", "known_error": "In our tests on 21 metals, its reflectance near 633 nm missed the measured one by 4 percentage points in the median, but by 19 to 28 in copper, TiN and AuAl₂, and in an earlier test by 38 in VN."}, "notes": ["The spectrum is that of independent particles, without local fields or spin–orbit coupling. The free electrons' damping isn't calculated, but taken as 0.1 eV. The transitions between bands are smeared by 0.1 eV, and their lifetimes, which would smooth peaks and dips, are left out.", "A reflectance is a flat surface's at normal incidence, and the colour is that of its mirror reflection in daylight. They and ε are means over polarisations. The film is free-standing and has that mean ε, and the sunlight is AM1.5G. The sphere is far smaller than the wavelength, and a value for a range is a mean over photon energy.", "The lowest plasmon is taken as the first energy at which ε₁ rises through zero with an ε₂ under 2, or under 5 if that zero is sharp. The strongest peak of energy loss can lie far higher. Over 8 eV ε₁ often grazes zero, so the plasmon can be many eV wide, and another zero could have counted. Its energy hasn't been tested against measurement."], "structure": {"cell": {"a": 4.217, "c": 13.266}, "sites": [["Ca", "1a", 0, 0, 0], ["Y", "1c", 0.5, 0.5, 0.5], ["Y", "2g", 0, 0.5, 0.2504], ["Si", "2e", 0, 0, 0.4139], ["Si", "2f", 0.5, 0.5, 0.0874], ["Si", "2g", 0, 0.5, 0.6631], ["Si", "2g", 0, 0.5, 0.8347]], "relaxed_in": "r²SCAN", "starting_structure": "a guess, made by putting other elements into another crystal's structure, and relaxing or resizing it with learned potentials"}, "values": {"unscreened_plasma_energy_of_free_electrons_eV": 4.69, "least_unscreened_plasma_energy_over_polarisations_eV": 3.45, "polarisation_of_plasmon_and_onset": "across c", "lowest_plasmon_eV": 15.74, "interband_onset_eV": null, "reflectance_percent": {"450 nm": 52, "550 nm": 58, "633 nm": 59, "650 nm": 59}, "permittivity_at_633_nm": {"ε1": -4.5, "ε2": 21}, "interband_ε2": {"0.5 eV": 67, "0.75 eV": 36, "1 eV": 29, "1.25 eV": 27, "1.5 eV": 24, "2 eV": 21, "3 eV": 11, "5 eV": 8.1}, "plasmonic_quality_−ε1/ε2_at_633_nm": 0.21, "colour_CIELAB": {"L*": 81, "a*": -1, "b*": 5, "C*": 5}, "sunlight_absorbed_by_an_opaque_piece_percent": 38, "daylight_through_a_10_nm_film_percent": 24, "width_of_hyperbolic_range_eV": 0.0, "absorption_of_a_small_sphere_in_water_um2_per_um3": {"400 to 700 nm": 17, "700 to 1350 nm": 5.2}, "mean_interband_ε2_from_800_to_2500_nm": 33}, "ground_state": {"method": "r²SCAN", "program": "dft", "energy_above_hull_meV_per_atom": 66, "magnetic_order": "none"}, "notes_on_the_results": {"notes": ["The free electrons' plasma energy is 4.69 eV (5.2 across c and 3.5 along c). The plasmon is given for light polarised across c, where the crystal conducts best. With the transitions between bands, the lowest plasmon lies at 15.74 eV, where that polarisation's ε₁ rises through zero and ε₂, with the free electrons' part, is 0.13.", "For light polarised across c, the ε₂ of the transitions between bands is already over 1 at 0.3 eV, the lowest energy that is looked at, so no onset is given. A clear window, in which it stays under 1 just above the plasmon, is looked for only where the plasmon lies under 5 eV.", "At 633 nm, depending on the polarisation, it reflects 61% across c and 57% along c, a contrast of 4 points.", "The absorption of a small sphere of it in water has no strong, clear peak between 0.5 and 5 eV, but rises to 65 μm² per μm³ by 5 eV. The sphere's plasmon needs ε₁ near −3.5 and a small ε₂.", "From 2.73 eV to 3.64 eV, ε₁ is negative for one polarisation and positive for another, and that is the widest of several such stretches. But to count as hyperbolic it has to be larger in size than ε₂ in both, and no such range is 0.05 eV wide. Within that stretch it comes nearest at 3.02 eV, where ε is −3.3 + 11i across c and 4.1 + 13i along c."]}, "run_times": {"this_property": ["r²SCAN single point with independent-particle optics (12 atoms, 256 k-points, 128-point k-mesh for the optics, 129 bands, k·p interpolation between the k-points): 81 s on 4 vCPUs (Intel Xeon)."]}}